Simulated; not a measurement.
{"subject": "A step of wet etching: the Ge–Si bond of Ge(GeH₃)₂(OH)–SiH₃, attacked in water by HO₂⁻, as an oxidant, with 3 further water molecules", "context": "The cluster is a free molecule that stands for one site of SiGe, with no lattice to hold it. The etchant is met in the SC-1 clean. Clusters and etchants are crossed systematically, so this needn't be a workable etch, and one step's rate isn't a film's etch rate.", "cluster_smiles": "[OH][Ge:1]([GeH3])([GeH3])[SiH3:2]", "etchant_smiles": "[O-:3][OH:4]", "numbered_atoms": "1 is the centre, 2 leaves it, and 3 or an atom like it attacks, and parts from 4. Protons on N, O, S and halogens are free to move, so the names are of the starting forms.", "total_charge": -1, "method": {"search": "A learned potential (OrbMol-v2), with a correction for the solvent that we fitted to DFT, searched at random for the complexes, intermediates and saddles, with protons passing directly or by way of the other molecules. It kept only paths on which the named etchant breaks the named bond, though a water may bind the centre too, and which leave the cluster's other bonds whole. So an attack by another of the molecules, on another bond or on a capping group may be faster. Most of that search ran on a quicker network that we taught to copy the potential, which then refined the lowest. All structures are closed shells, so no path by way of radicals, or of the solid's own electrons and holes, was searched.", "structures_and_vibrations": "B3LYP-D4 in PySCF, in a C-PCM continuum of water with SMD's radii (but at least 2 Å for metals), then converged the lowest candidates, followed each saddle downhill to both its ends by relaxations in short steps, and gave the vibrations, by differences of its forces. Its basis is def2-SVP on H to F, and def2-TZVP on heavier atoms without the main groups' f functions, with diffuse functions on N, chalcogens and halogens. Every structure, vibration and energy here is from DFT or beyond. ", "energies": "Final energies are single points by PySCF, in the def2-TZVPD basis with density fitting, in SMD's continuum of water at 25 °C, with SMD18's radii for Br and I and at least 2 Å for each metal. Elements past Kr have def2's scalar-relativistic core potentials, and there is no other relativity, no spin–orbit coupling and no counterpoise correction. The second continuum is C-PCM, with 1.2 times the van der Waals radii (1.32 Å for H, and at least 2.4 Å for metals) and no surface tensions. The values in a vacuum are on the same structures. There most ions with two or more negative charges don't bind their last electrons, which only the basis holds in. CCSD(T) is a composite estimate of its basis limit in a vacuum, with ωB97M-V's solvation energy added: Hartree–Fock in quadruple zeta, MP2's correlation extrapolated from triple and quadruple zeta (both by PySCF), and Psi4's DLPNO-CCSD(T) less its local MP2 in triple zeta, with its normal cut-offs, but for a tight one on pairs and looser ones on triples. The bases are jun-cc-pV(n+d)Z for H, B to F and Al to Cl, cc-pwCVnZ for the d block, and aug-cc-pwCVnZ less its highest diffuse shell for the heavier p block, with core potentials from Cu on. The d block's outer cores and the heavier p block's d shells are correlated, and other cores are frozen. On 14 small reactions of ours, the local approximation was 0.014 eV (0.6% of their mean size) from canonical CCSD(T) on average, and at most 0.04 eV (3%), and bound every complex a little too weakly.", "charges_and_bond_orders": "Charges, Wiberg's bond orders (both in intrinsic atomic orbitals) and frontier levels are ωB97M-V's in SMD. Atoms are numbered by their lines in that point's own structure, and angles are in degrees.", "free_energies": "A free energy adds to each method's energy the zero-point and thermal terms of a rigid rotor and harmonic oscillator, with Grimme's free-rotor entropy for soft modes, at 1 mol/L. Each state is the lowest arrangement that was found for it, with no symmetry number or entropy of conformers, so values are for one bond. Changes of conformer and of hydrogen bonds, the moves of protons away from an intermediate's centre or within the reactants' and products' complexes, and a metal's uptake of water are all taken to be fast.", "barriers_and_rates": "The barrier is the largest rise in free energy along the path, from the separate reactants, their complex, or any intermediate that is reached before that rise's top. B3LYP-D4, with estimated thermal terms, judges which minima off the path are so reached. But where such a minimum seemed deep enough to raise the barrier, and its way in lay within about 30 kJ/mol of that top, ωB97M-V at 25 °C settles it for all methods. Every method's barrier is along the path that is lowest by ωB97M-V, which needn't be its own lowest. Rates are Eyring's, with no tunnelling or recrossing. The continuum is that of pure water at 25 °C at every temperature, which is a rough stand-in for a hot or concentrated bath, and its own entropy is counted in the energy. Bringing molecules together costs a gas's entropy here, so a barrier from the separate reactants probably grows too fast with temperature, by roughly 15 kJ/mol in 100 K, and these rates give no reliable activation energy."}, "known_errors": "These calculations missed their check against measurements, in every method. On 31 measured rates of molecules in water, ωB97M-V's barriers are 13 kJ/mol (17%) off on average, which is over a hundredfold in rate. It orders 49 of 53 clearly different pairs of molecules' rates rightly, but its differences are about as far off as the measured ones are large. Against 19 etch rates of Si, Ge and their compounds, each taken as one site's barrier, it's 27 kJ/mol (30%) off, and orders only 16 of 21 clear pairs rightly, so it doesn't predict selectivities. Its 22 activation energies are 30 kJ/mol (51%) too low on average. No molecule tested an oxidation, fluoride's attack on Si, or any bond of Si or Ge but Si–O, and nothing tested HfO₂, ZrO₂, a low-k film or any III–V compound but AlN. For bonds of Ge, ωB97M-V rightly makes SiGe slower than Si in TMAH, but with a barrier 40 kJ/mol (46%) too high. That of Ge in H₂O₂ is 57 (83%) too high, which wrongly makes it slower than Si there, though it really etches far faster. In our oxidations by peroxides, ωB97M-V is on average 14 kJ/mol (about 12% of the barrier) above CCSD(T) at 100 highest saddles whose O–O is over 1.7 Å, by up to 49, but on average level with it at 292 shorter ones. So a barrier with a long O–O is probably too high, and its choice between two mechanisms with unlike O–O lengths is unreliable. The products' complex is the lowest oxidised form that was found, which may lie further steps beyond the last saddle. In our own tests, three new searches in place of the one, with an earlier and less thorough way of following them up, moved 102 barriers by 4 kJ/mol (6%) on average, 13 of them by over 10, and by at most 26. Converging and vibrating the structures again in a triple-zeta basis on every atom moved 21 smaller cases' barriers by 1.2 kJ/mol (1.4%) on average, and by at most 4. The forces leave out the grid's response. Adding it, on a finer grid, moved 34 structures' free energies by 0.3 kJ/mol on average (0.4% of a typical barrier), and by at most 3.", "separate_reactants": {"about": "The zero of every level is the cluster alone at 1 mol/L, and the etchant together with its waters at 1 mol/L, each in the continuum. The etchant's waters are arranged as in a further search, for forms with fewer hydrogen bonds, whose softer vibrations lower the free energy. ", "cluster": {"centre": "Ge2", "centre's_charge": 0.42, "centre's_neighbours": [{"atoms": "Ge2–Si3", "group": "SiH₃, which leaves", "length_ang": 2.396, "bond_order": 0.97, "charge": 0.44}, {"atoms": "Ge2–O1", "group": "OH", "length_ang": 1.852, "bond_order": 0.73, "charge": -0.89, "hydrogen_bonds_accepted": 0, "angle_from_the_leaving_atom": 102}, {"atoms": "Ge2–Ge4", "group": "GeH₃", "length_ang": 2.449, "bond_order": 0.95, "charge": 0.26, "angle_from_the_leaving_atom": 114}, {"atoms": "Ge2–Ge5", "group": "GeH₃", "length_ang": 2.449, "bond_order": 0.95, "charge": 0.26, "angle_from_the_leaving_atom": 114}], "highest_filled_eV": -8.984, "lowest_empty_eV": 0.911}, "etchant_with_its_waters": {"molecules": "HO₂⁻ + 3 H₂O", "highest_filled_eV": -8.871, "imaginary_modes_counted_as_real_per_cm": ["54i"]}}, "mechanism": "oxidation in several steps", "lowest_path_found": [{"point": "the reactants' complex", "molecules": "Ge₃SiH₉O⁻ + H₂O₂ + 3 H₂O", "free_energy_at_25_C_kJ_per_mol": {"ωB97M-V": 24.5, "PBE0-D3(BJ)": 16.0, "r²SCAN-D4": 12.9, "LC-ωPBE-D3(BJ)": 23.3, "ωB97M-V in C-PCM": 19.6}, "energy_without_thermal_terms_by_ωB97M-V_kJ_per_mol": -47.4, "centre": "Ge2", "centre's_charge": 0.43, "centre's_neighbours": [{"atoms": "Ge2–Si5", "group": "SiH₃, which leaves", "length_ang": 2.404, "bond_order": 0.95, "charge": 0.4}, {"atoms": "Ge2–O1", "group": "O", "length_ang": 1.793, "bond_order": 0.85, "charge": -0.93, "hydrogen_bonds_accepted": 3, "angle_from_the_leaving_atom": 109}, {"atoms": "Ge2–Ge3", "group": "GeH₃", "length_ang": 2.454, "bond_order": 0.94, "charge": 0.23, "angle_from_the_leaving_atom": 111}, {"atoms": "Ge2–Ge4", "group": "GeH₃", "length_ang": 2.454, "bond_order": 0.94, "charge": 0.22, "angle_from_the_leaving_atom": 111}]}, {"point": "saddle 1", "what": "Between the two ends of its descents, Si5–O6 forms.", "unstable_mode_per_cm": "32i", "that_mode_mostly_changes": ["Si5–O6"], "free_energy_at_25_C_kJ_per_mol": {"ωB97M-V": 41.6, "PBE0-D3(BJ)": 40.7, "r²SCAN-D4": 35.3, "LC-ωPBE-D3(BJ)": 45.1, "ωB97M-V in C-PCM": 40.2}, "energy_without_thermal_terms_by_ωB97M-V_kJ_per_mol": -37.7, "centre": "Ge2", "centre's_charge": 0.41, "centre's_neighbours": [{"atoms": "Ge2–Si5", "group": "SiH₃, which leaves", "length_ang": 2.402, "bond_order": 0.96, "charge": 0.44}, {"atoms": "Ge2–O1", "group": "OH", "length_ang": 1.848, "bond_order": 0.73, "charge": -0.85, "hydrogen_bonds_accepted": 1, "angle_from_the_leaving_atom": 109}, {"atoms": "Ge2–Ge3", "group": "GeH₃", "length_ang": 2.448, "bond_order": 0.96, "charge": 0.26, "angle_from_the_leaving_atom": 113}, {"atoms": "Ge2–Ge4", "group": "GeH₃", "length_ang": 2.449, "bond_order": 0.95, "charge": 0.25, "angle_from_the_leaving_atom": 112}], "other_changing_bonds": [{"atoms": "Si5–O6", "length_ang": 3.004, "bond_order": 0.04}]}, {"point": "intermediate 1", "what": "an intermediate with the bond whole", "molecules": "Ge₃SiH₁₁O₃⁻ + 3 H₂O", "free_energy_at_25_C_kJ_per_mol": {"ωB97M-V": 21.0, "PBE0-D3(BJ)": 20.9, "r²SCAN-D4": 15.3, "LC-ωPBE-D3(BJ)": 28.5, "ωB97M-V in C-PCM": 11.0}, "energy_without_thermal_terms_by_ωB97M-V_kJ_per_mol": -61.9, "centre": "Ge2", "centre's_charge": 0.33, "centre's_neighbours": [{"atoms": "Ge2–Si5", "group": "SiH₃(O), which leaves", "length_ang": 2.412, "bond_order": 0.89, "charge": 0.59}, {"atoms": "Ge2–O1", "group": "OH", "length_ang": 1.882, "bond_order": 0.67, "charge": -0.82, "hydrogen_bonds_accepted": 2, "angle_from_the_leaving_atom": 110}, {"atoms": "Ge2–Ge3", "group": "GeH₃", "length_ang": 2.453, "bond_order": 0.97, "charge": 0.24, "angle_from_the_leaving_atom": 115}, {"atoms": "Ge2–Ge4", "group": "GeH₃", "length_ang": 2.451, "bond_order": 0.96, "charge": 0.24, "angle_from_the_leaving_atom": 115}]}, {"point": "held point 1", "what": "No lower saddle was found for this part, in which Ge2–Si5 breaks. In its place this is the structure relaxed with Ge2–Si5 held apart, from which DFT falls to the bonded side when it's let go.", "force_left_on_that_bond_eV_per_ang": 0.12, "free_energy_at_25_C_kJ_per_mol": {"ωB97M-V": 22.5, "PBE0-D3(BJ)": 37.5, "r²SCAN-D4": 29.3, "LC-ωPBE-D3(BJ)": 59.1, "ωB97M-V in C-PCM": 6.5}, "energy_without_thermal_terms_by_ωB97M-V_kJ_per_mol": -54.6, "centre": "Ge2", "centre's_charge": 0.02, "centre's_neighbours": [{"atoms": "Ge2–Si5", "group": "SiH₃(O), which leaves", "length_ang": 3.906, "bond_order": 0.05, "charge": 0.98}, {"atoms": "Ge2–O1", "group": "OH", "length_ang": 1.949, "bond_order": 0.65, "charge": -0.88, "hydrogen_bonds_accepted": 1, "angle_from_the_leaving_atom": 90}, {"atoms": "Ge2–Ge3", "group": "GeH₃", "length_ang": 2.519, "bond_order": 0.96, "charge": 0.14, "angle_from_the_leaving_atom": 93}, {"atoms": "Ge2–Ge4", "group": "GeH₃", "length_ang": 2.526, "bond_order": 0.95, "charge": 0.15, "angle_from_the_leaving_atom": 173}]}, {"point": "intermediate 2", "what": "an intermediate with the bond broken and nothing in its place", "molecules": "Ge₃H₇O⁻ + SiH₄O₂ + 3 H₂O", "free_energy_at_25_C_kJ_per_mol": {"ωB97M-V": 6.7, "PBE0-D3(BJ)": 18.6, "r²SCAN-D4": 12.3, "LC-ωPBE-D3(BJ)": 40.8, "ωB97M-V in C-PCM": -13.0}, "energy_without_thermal_terms_by_ωB97M-V_kJ_per_mol": -70.6, "centre": "Ge2", "centre's_charge": 0.03, "centre's_neighbours": [{"atoms": "Ge2–Si5", "group": "SiH₃(O), which leaves", "length_ang": 4.627, "bond_order": 0, "charge": 1.02}, {"atoms": "Ge2–O1", "group": "OH", "length_ang": 1.985, "bond_order": 0.6, "charge": -0.78, "hydrogen_bonds_accepted": 2, "angle_from_the_leaving_atom": 60}, {"atoms": "Ge2–Ge3", "group": "GeH₃", "length_ang": 2.517, "bond_order": 0.97, "charge": 0.16, "angle_from_the_leaving_atom": 72}, {"atoms": "Ge2–Ge4", "group": "GeH₃", "length_ang": 2.517, "bond_order": 0.96, "charge": 0.16, "angle_from_the_leaving_atom": 147}]}, {"point": "saddle 2", "what": "Between the two ends of its descents, Ge2–O6 forms and O6–O7 breaks.", "unstable_mode_per_cm": "142i", "that_mode_mostly_changes": ["Ge2–O6"], "free_energy_at_25_C_kJ_per_mol": {"ωB97M-V": 36.8, "PBE0-D3(BJ)": 38.2, "r²SCAN-D4": 21.6, "LC-ωPBE-D3(BJ)": 69.4, "ωB97M-V in C-PCM": 17.6}, "energy_without_thermal_terms_by_ωB97M-V_kJ_per_mol": -39.1, "centre": "Ge2", "centre's_charge": 0.22, "centre's_neighbours": [{"atoms": "Ge2–Si5", "group": "SiH₃(O), which leaves", "length_ang": 2.815, "bond_order": 0.38, "charge": 0.85}, {"atoms": "Ge2–O1", "group": "OH", "length_ang": 1.92, "bond_order": 0.66, "charge": -0.85, "hydrogen_bonds_accepted": 1, "angle_from_the_leaving_atom": 106}, {"atoms": "Ge2–Ge3", "group": "GeH₃", "length_ang": 2.496, "bond_order": 0.94, "charge": 0.18, "angle_from_the_leaving_atom": 134}, {"atoms": "Ge2–Ge4", "group": "GeH₃", "length_ang": 2.501, "bond_order": 0.94, "charge": 0.16, "angle_from_the_leaving_atom": 114}, {"atoms": "Ge2–O6", "group": "O(O)(Si)", "length_ang": 2.795, "bond_order": 0.09, "charge": -0.57, "hydrogen_bonds_accepted": 1, "angle_from_the_leaving_atom": 36}], "other_changing_bonds": [{"atoms": "O6–O7", "length_ang": 1.511, "bond_order": 0.93}]}, {"point": "the products' complex", "molecules": "Ge₃H₈O₂ + SiH₃O⁻ + 3 H₂O", "free_energy_at_25_C_kJ_per_mol": {"ωB97M-V": -430.6, "PBE0-D3(BJ)": -413.8, "r²SCAN-D4": -429.5, "LC-ωPBE-D3(BJ)": -421.7, "ωB97M-V in C-PCM": -437.0}, "energy_without_thermal_terms_by_ωB97M-V_kJ_per_mol": -510.9, "centre": "Ge2", "centre's_charge": 0.91, "centre's_neighbours": [{"atoms": "Ge2–Si5", "group": "SiH₃(O), which leaves", "length_ang": 4.64, "bond_order": 0, "charge": 1.0}, {"atoms": "Ge2–O1", "group": "OH", "length_ang": 1.824, "bond_order": 0.76, "charge": -0.91, "hydrogen_bonds_accepted": 0}, {"atoms": "Ge2–Ge3", "group": "GeH₃", "length_ang": 2.438, "bond_order": 0.95, "charge": 0.28}, {"atoms": "Ge2–Ge4", "group": "GeH₃", "length_ang": 2.45, "bond_order": 0.92, "charge": 0.23}, {"atoms": "Ge2–O8", "group": "OH", "length_ang": 1.823, "bond_order": 0.75, "charge": -0.87, "hydrogen_bonds_accepted": 1}]}], "barrier": {"at_25_C_kJ_per_mol": {"ωB97M-V": 41.6, "PBE0-D3(BJ)": 40.7, "r²SCAN-D4": 35.3, "LC-ωPBE-D3(BJ)": 69.4, "ωB97M-V in C-PCM": 40.2}, "range_over_the_methods_kJ_per_mol": 34.1, "that_range_as_percent_of_ωB97M-V's_barrier": 82, "by_ωB97M-V_it_runs": "from the separate reactants to saddle 1", "its_parts_by_ωB97M-V_kJ_per_mol": {"energy_in_a_vacuum": -75.6, "the_continuum": 37.9, "zero_point_energy": 13.8, "thermal_enthalpy": -6.6, "minus_T_times_entropy": 72.1}, "the_same_rise_by_the_structures'_B3LYP-D4_kJ_per_mol": 43.2}, "rates": [{"celsius": 25, "barrier_by_ωB97M-V_kJ_per_mol": 41.6, "log10_of_the_rate_per_second_with_1_mol_per_L_of_etchant": {"ωB97M-V": 5.5, "PBE0-D3(BJ)": 5.7, "r²SCAN-D4": 6.6, "LC-ωPBE-D3(BJ)": 0.6, "ωB97M-V in C-PCM": 5.8}, "log10_of_the_dilute_rate_constant_from_the_separate_reactants_by_ωB97M-V_L_per_mol_s": 5.5}, {"celsius": 80, "barrier_by_ωB97M-V_kJ_per_mol": 54.4, "log10_of_the_rate_per_second_with_1_mol_per_L_of_etchant": {"ωB97M-V": 4.8, "PBE0-D3(BJ)": 5.0, "r²SCAN-D4": 5.8, "LC-ωPBE-D3(BJ)": 0.8, "ωB97M-V in C-PCM": 5.0}}], "net_reaction": {"about": "That bond's reaction with the neutral reagent, between separate molecules in the continuum with no explicit water, each at 1 mol/L but for water, which is pure. The path's own products may differ from these, as by taking up water. Against eight measured equilibria, ωB97M-V's net reactions are 28 kJ/mol (109%) too favourable for the four in which HF replaces a borate's OH, and 6 (47%) off on average for the rest.", "smiles": "OO + [OH][Ge]([SiH3])([GeH3])[GeH3] >> O + [OH][Ge]([GeH3])([GeH3])[O][SiH3]", "free_energy_at_25_C_kJ_per_mol": {"ωB97M-V": -444.4, "PBE0-D3(BJ)": -421.5, "r²SCAN-D4": -434.5, "LC-ωPBE-D3(BJ)": -436.9, "CCSD(T)": -450.0, "ωB97M-V in C-PCM": -442.0}, "energy_without_thermal_terms_by_ωB97M-V_kJ_per_mol": -459.5}, "starts_in_the_search": 8322, "series": ["Ge(OH)–SiH₃, with SiH₃ or GeH₃ on the centre, in which what changes is the number of GeH₃ groups on the centre", "Ge(GeH₃)₂(OH)–SiH₃ with each etchant"], "structures_ang": {"the separate cluster": ["O 1.794 0.904 -0.881", "Ge 0.295 0.098 -0.149", "Si 0.774 -2.224 -0.500", "Ge 0.192 0.731 2.215", "Ge -1.657 0.904 -1.389", "H 1.744 1.869 -0.801", "H 2.038 -2.598 0.186", "H -0.338 -3.040 0.052", "H 0.911 -2.511 -1.952", "H 1.467 0.281 2.959", "H 0.060 2.263 2.347", "H -1.031 0.071 2.883", "H -1.790 2.432 -1.224", "H -2.940 0.237 -0.854", "H -1.519 0.582 -2.892"], "the reactants' complex": ["O -0.826 0.293 -0.711", "Ge 0.856 0.498 -0.127", "Ge 2.354 0.306 -2.062", "Ge 1.419 -1.287 1.461", "Si 1.060 2.670 0.883", "O -2.107 0.489 2.186", "O -2.642 0.960 0.926", "O -1.192 1.386 -3.077", "O -1.576 -2.177 -0.781", "O -2.324 -2.194 1.818", "H -1.245 -1.209 -0.794", "H 3.836 0.483 -1.662", "H 2.028 1.370 -3.138", "H 2.209 -1.082 -2.728", "H 1.133 -2.678 0.850", "H 0.626 -1.182 2.781", "H 2.924 -1.235 1.815", "H 0.205 2.792 2.094", "H 2.470 2.931 1.284", "H 0.649 3.728 -0.080", "H -1.885 0.722 0.253", "H -0.298 1.528 -3.421", "H -1.045 0.971 -2.168", "H -0.779 -2.715 -0.900", "H -2.036 -2.259 0.867", "H -1.609 -2.611 2.322", "H -2.205 -0.499 2.110"], "saddle 1": ["O -0.481 -0.260 -1.658", "Ge 1.110 0.037 -0.766", "Ge 1.573 -1.858 0.712", "Ge 2.795 0.132 -2.541", "Si 0.944 2.121 0.417", "O -1.754 0.920 0.967", "O -2.429 1.078 -0.325", "O -2.390 3.047 2.295", "O -1.621 -2.634 -0.890", "O -2.282 -1.522 1.482", "H -0.838 -1.161 -1.453", "H 0.681 -1.847 1.970", "H 3.047 -1.778 1.164", "H 1.365 -3.197 -0.027", "H 2.834 -1.196 -3.328", "H 4.197 0.382 -1.945", "H 2.487 1.270 -3.539", "H 0.775 1.950 1.880", "H 2.261 2.800 0.220", "H -0.089 3.015 -0.156", "H -1.772 0.650 -0.930", "H -2.126 2.220 1.759", "H -1.812 3.752 1.968", "H -1.870 -2.287 0.011", "H -0.928 -3.291 -0.723", "H -2.058 -0.524 1.312", "H -1.620 -1.818 2.124"], "intermediate 1": ["O -0.812 -0.264 -1.000", "Ge 0.782 0.291 -0.166", "Ge 1.523 -1.651 1.135", "Ge 2.317 0.565 -2.056", "Si 0.397 2.287 1.132", "O -1.497 2.002 1.081", "O -2.079 2.012 -0.256", "O -0.632 -1.056 -3.592", "O -2.103 -2.129 0.543", "O -2.388 -0.153 2.375", "H -1.247 -0.992 -0.489", "H 0.686 -1.829 2.422", "H 3.002 -1.497 1.556", "H 1.399 -2.953 0.310", "H 2.464 -0.746 -2.864", "H 3.724 0.970 -1.562", "H 1.829 1.660 -3.031", "H 0.126 2.229 2.609", "H 1.941 2.431 1.304", "H 0.235 3.564 0.370", "H -1.751 1.152 -0.633", "H 0.306 -1.249 -3.736", "H -0.681 -0.770 -2.643", "H -2.207 -1.473 1.281", "H -1.493 -2.800 0.884", "H -2.045 0.658 1.896", "H -1.796 -0.260 3.134"], "held point 1": ["O 0.380 0.871 1.448", "Ge 1.728 -0.416 0.877", "Ge 0.476 -2.417 1.758", "Ge 3.110 -0.262 2.985", "Si 0.025 -0.613 -2.633", "O -1.083 -0.649 -3.928", "O -2.161 0.282 -3.632", "O 0.056 2.927 -0.532", "O -2.408 1.799 -1.070", "O -2.129 0.107 1.076", "H 0.384 1.607 0.800", "H 1.344 -3.713 1.775", "H -0.760 -2.810 0.885", "H -0.114 -2.334 3.202", "H 2.337 -0.258 4.343", "H 4.149 -1.416 3.141", "H 3.984 1.030 3.062", "H 0.998 -1.645 -3.048", "H -0.689 -0.966 -1.392", "H 0.624 0.735 -2.551", "H -2.048 0.952 -4.332", "H 0.652 2.705 -1.263", "H -0.819 2.552 -0.801", "H -2.381 1.130 -0.340", "H -2.383 1.282 -1.895", "H -2.106 -0.826 0.813", "H -1.167 0.346 1.250"], "intermediate 2": ["O -0.894 -0.276 -0.239", "Ge 0.025 0.769 1.177", "Ge 0.145 -1.119 2.837", "Ge -2.119 1.662 2.148", "Si 2.201 -2.790 -0.824", "O 0.463 -1.435 -2.083", "O 1.818 -1.319 -1.563", "O 0.211 2.439 -3.031", "O 2.244 1.442 -1.330", "O -2.136 1.613 -1.712", "H -1.731 0.888 -1.164", "H -0.950 -2.212 2.641", "H -0.005 -0.666 4.320", "H 1.487 -1.910 2.819", "H -3.243 0.621 2.442", "H -1.930 2.429 3.491", "H -2.807 2.699 1.207", "H 3.560 -2.546 -0.293", "H 1.229 -3.081 0.250", "H 2.195 -3.872 -1.834", "H -1.532 -0.910 0.123", "H -0.080 -0.968 -1.348", "H -0.617 2.184 -2.566", "H 2.222 0.472 -1.476", "H 1.763 1.533 -0.478", "H -2.451 2.256 -1.057", "H 0.931 2.095 -2.457"], "saddle 2": ["O -1.171 0.130 -1.415", "Ge 0.727 -0.026 -1.171", "Ge 0.967 -2.509 -1.266", "Ge 1.470 0.503 -3.500", "Si 1.422 1.947 0.713", "O 0.630 0.651 1.539", "O 0.328 0.925 2.994", "O -0.748 -1.911 2.264", "O -2.625 -0.380 0.796", "O -2.163 1.775 2.380", "H -1.480 -0.386 -2.174", "H 0.125 -3.207 -2.372", "H 0.549 -3.226 0.052", "H 2.434 -2.961 -1.505", "H 1.392 2.022 -3.824", "H 2.948 0.108 -3.771", "H 0.641 -0.188 -4.621", "H 1.603 2.846 1.904", "H 0.639 2.807 -0.219", "H 2.819 1.777 0.227", "H -0.603 1.269 2.902", "H -0.199 -1.111 2.356", "H -0.293 -2.434 1.582", "H -2.060 -1.009 1.296", "H -2.109 -0.202 -0.037", "H -2.409 1.011 1.789", "H -2.831 1.780 3.082"], "the products' complex": ["O -1.208 1.841 0.524", "Ge 0.511 1.540 -0.004", "Ge 1.868 3.226 1.118", "Ge 0.587 1.319 -2.443", "Si 0.045 -2.799 -1.582", "O -1.168 -2.674 2.119", "O -0.516 -1.901 -0.368", "O 0.969 -0.061 0.738", "O 0.135 -0.386 3.292", "O -2.585 -0.304 -0.550", "H -1.788 1.135 0.142", "H 1.466 4.629 0.628", "H 1.656 3.135 2.641", "H 3.354 2.986 0.794", "H 0.309 2.688 -3.095", "H -0.469 0.309 -2.930", "H 1.983 0.834 -2.880", "H -0.860 -2.788 -2.775", "H 0.218 -4.238 -1.206", "H 1.381 -2.334 -2.071", "H -2.747 -0.136 -1.490", "H 0.438 -0.802 0.294", "H -0.938 -2.444 1.177", "H 0.466 -0.204 2.372", "H -0.778 -1.937 2.632", "H -1.802 -0.941 -0.530", "H -0.527 0.303 3.453"]}, "run_times": ["search by a learned potential (OrbMol-v2) plus a model of solvation (27 atoms): 716 s on 32 vCPUs (AMD EPYC).", "convergence of saddles, with the descents to their ends, by B3LYP-D4 in C-PCM water, in PySCF, 4 runs (27 atoms): 846 to 3,879 s each on 16 vCPUs (AMD EPYC, Intel Xeon).", "relaxation of the lowest candidates by B3LYP-D4 in C-PCM water, in PySCF, 4 runs (27 atoms): 446 to 1,063 s each on 16 vCPUs (AMD EPYC).", "vibrations by B3LYP-D4 in C-PCM water, in PySCF, 8 runs (27 atoms): 712 to 1,620 s each on 32 vCPUs (AMD EPYC, Intel Xeon).", "def2-TZVPD single points in PySCF, in four functionals in SMD water, and in ωB97M-V also in C-PCM and a vacuum, 9 runs (27 atoms): 484 to 838 s each on 8 vCPUs (AMD EPYC, Intel Xeon).", "search by a learned potential (OrbMol-v2) plus a model of solvation, 3 runs (12 to 16 atoms): 99 to 329 s each on 16 vCPUs (AMD EPYC).", "relaxation of the lowest candidates by B3LYP-D4 in C-PCM water, in PySCF, 2 runs (15 to 16 atoms): 187 to 194 s each on 8 vCPUs (AMD EPYC).", "vibrations by B3LYP-D4 in C-PCM water, in PySCF, 2 runs (15 to 16 atoms): 209 to 243 s each on 16 vCPUs (AMD EPYC, Intel Xeon).", "relaxation of the lowest candidates by B3LYP-D4 in C-PCM water, in PySCF, 3 runs (3 to 12 atoms): 17 to 139 s each on 4 vCPUs (AMD EPYC).", "vibrations by B3LYP-D4 in C-PCM water, in PySCF, 3 runs (3 to 12 atoms): 7 to 170 s each on 4 vCPUs (AMD EPYC).", "search by a learned potential (OrbMol-v2) plus a model of solvation, 2 runs (3 to 4 atoms): 10 to 60 s each on 4 vCPUs (AMD EPYC).", "def2-TZVPD single points in PySCF, in four functionals in SMD water, and in ωB97M-V also in C-PCM and a vacuum, 5 runs (3 to 16 atoms): 18 to 305 s each on 4 vCPUs (AMD EPYC, Intel Xeon)."]}